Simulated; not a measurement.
{"property": "XPS core-level shifts at a defect", "host": "crystalline InGaZnO₄, with Ga and Zn ordered in rows", "formula": "InGaZnO4", "space_group": "P2/m", "defect": "Ga on a site of Zn next to a vacancy of Zn", "symbol": "Ga_Zn–v_Zn(-1)", "charge": -1, "series": ["Core-level shifts of the host's atoms around native defects in crystalline InGaZnO₄, with Ga and Zn ordered in rows"], "method": "Every value is calculated by DFT, and not measured, in the plane-wave PAW program VASP 6.6.1. The cell has 168 sites, on a lattice from r²SCAN in our DFT code, with one mean-value k-point, a cutoff of 410 eV, a finer grid for the density than usual and the PAW files Ga_d_GW, In_d, O and Zn. The start is the lowest state of this charge in an earlier search of many sites, shapes and spins, in r²SCAN and HSE06. Its relaxation is in the meta-GGA r²SCAN, as a closed shell. That state's bonds, charges and core levels are used to choose at most three atoms, within 5.5 Å of the defect. On that structure, r²SCAN, the screened hybrid HSE06 and the GGA PBEsol give each one's binding energy as the difference of two total energies (ΔSCF), without and with a whole core hole. Its electron leaves the cell, the valence electrons relax, and the atoms and the other core electrons are held. The hole has no spin, and there is no spin–orbit coupling. Such an energy holds a constant of the PAW file, so only its shift is given, from a reference in the same supercell. Our own code aligns each cell with the perfect one by its far atoms' core levels, and takes out the potential of a charged defect's images, as Kumagai and Oba's point charges (Phys. Rev. B 89, 195205) in the crystal's calculated static permittivity. Bader charges are from critic2, with the smooth valence density summed in the whole density's basins, so they can differ from all-electron ones. The warm-ups start from neutral atoms' density, which in a charged cell draws a harmless warning from VASP's mixer (BRMIX).", "definitions": "A positive shift is to a higher binding energy. It's that between two peaks of one sample, with one Fermi level, in the limit of few defects. A defect that moves the Fermi level also moves all the peaks together, which isn't counted. A charged defect's own potential is counted, with no screening by free carriers or by a nearby defect of the other sign. The initial-state part is from the Kohn–Sham core level in the ground state, and the screening part is the rest, which is negative where the electrons screen the hole better than at the reference. The final state is the one that an SCF with a closed shell reached, and there are no satellites, widths or intensities. Few atoms lie beside a dilute defect, so a shift doesn't show that its peak could be seen. A small v is a vacancy.", "lab_check": "This method missed its lab check, whose mark was a mean miss of 25%. On 36 shifts of a host's atom with one or two known bonds changed, r²SCAN's mean miss was 0.63 eV, or 56% of the measured shifts' mean size (59% in HSE06 and 52% in PBEsol). Of the 34 that were measured at 0.3 eV or more, it gave 33 the right sign and 1 almost no shift, but it gave the smaller shift of Si–H in silicon the wrong sign. All are lines of O, C, Si, Ge or As, so no metal's line was checked, and none was measured at a lone defect in a bulk crystal. They are of the same bond at a surface, at an interface or in a film, where its strain, screening and charge differ. Our shift was too large in 13 of the 14 where our defect was charged (mostly O–H), and too small in 15 of the 22 where it was neutral. On 6 shifts between two forms of a guest, mostly in heavily doped or implanted samples, r²SCAN's mean miss was 2.55 eV (89%), with every sign right. Most of that miss is from two shifts in SiO₂ between forms of opposite charge, which it made about 2.5 times too large.", "known_error": "In our tests in r²SCAN, a cell about twice as large moved 35 shifts at 16 charged defects by a mean 0.02 eV (1.5% of their mean size) and at most 0.08, and 12 shifts at 6 neutral ones by a mean 0.04 eV (6%) and at most 0.15, at a deep defect in silicon. A cutoff of 600 eV with harder PAW files for the light elements moved 20 shifts by a mean 0.01 eV (0.7%). Like atoms' core levels in the perfect cells differ by up to 0.04 eV, and mostly by under 0.01, so a shift of under 0.1 eV means little. Searching 61 defects again, with three times the random moves, found a lower state at 7 of their 183 stable charges (4%).", "lines": [{"line": "Ga 2p", "atom": "Ga1", "which": "part of the defect itself, on no site of Ga's own or sharing one", "neighbours_in_r²SCAN": "5 O at 1.88 to 2.03 Å", "Bader_charge_in_r²SCAN_e": 1.94, "against": "the line of Ga in the perfect crystal", "shift_eV": {"r²SCAN": -0.24, "HSE06": -0.24, "PBEsol": -0.23}, "agreement_between_methods": "The three methods agree on the sign. They span 0.01 eV, or 4% of their mean size.", "parts_in_r²SCAN_eV": {"initial_state": -0.27, "screening": 0.03}, "alignment_and_images_included_in_r²SCAN_eV": -0.3, "reference_sites_in_r²SCAN": [{"neighbours": "5 O at 1.88 to 2.15 Å", "Bader_charge_e": 1.93}]}, {"line": "O 1s", "atom": "O6", "which": "the O whose bonds the defect changes most, or one of several such, which is on or near a site of its own, 2.0 Å from the nearest part of the defect", "neighbours_in_r²SCAN": "3 Ga at 1.85 to 2.03 Å", "Bader_charge_in_r²SCAN_e": -1.27, "against": "the line of O on the same kind of site in the perfect crystal", "shift_eV": {"r²SCAN": -0.4, "HSE06": -0.4, "PBEsol": -0.4}, "shift_from_the_mean_line_of_all_its_sites_eV": {"r²SCAN": -0.14, "HSE06": -0.13, "PBEsol": -0.14}, "agreement_between_methods": "The three methods agree on the sign. They span 0.00 eV, or 0% of their mean size.", "parts_in_r²SCAN_eV": {"initial_state": -0.52, "screening": 0.12}, "alignment_and_images_included_in_r²SCAN_eV": -0.31, "reference_sites_in_r²SCAN": [{"share": 0.25, "neighbours": "2 Ga at 1.88 to 2.15 Å and 2 Zn at 1.97 to 1.98 Å", "Bader_charge_e": -1.3, "shift_from_the_mean_eV": 0.07}, {"is_this_atom's": true, "share": 0.25, "neighbours": "2 Ga at 1.89 to 1.90 Å and 2 Zn at 1.99 to 2.34 Å", "Bader_charge_e": -1.3, "shift_from_the_mean_eV": 0.27}, {"share": 0.25, "neighbours": "1 Zn at 1.98 Å and 3 In at 2.15 to 2.17 Å", "Bader_charge_e": -1.28, "shift_from_the_mean_eV": -0.24}, {"share": 0.25, "neighbours": "1 Ga at 1.94 Å and 3 In at 2.21 to 2.23 Å", "Bader_charge_e": -1.3, "shift_from_the_mean_eV": -0.1}]}, {"line": "O 1s", "atom": "O7", "which": "of the O at and around the defect, the one with the largest initial-state shift, which is on or near a site of its own, 2.0 Å from the nearest part of the defect", "neighbours_in_r²SCAN": "3 In at 2.09 to 2.10 Å", "Bader_charge_in_r²SCAN_e": -1.22, "against": "the line of O on the same kind of site in the perfect crystal", "shift_eV": {"r²SCAN": -1.17, "HSE06": -1.17, "PBEsol": -1.12}, "shift_from_the_mean_line_of_all_its_sites_eV": {"r²SCAN": -1.41, "HSE06": -1.41, "PBEsol": -1.35}, "agreement_between_methods": "The three methods agree on the sign. They span 0.05 eV, or 4% of their mean size.", "parts_in_r²SCAN_eV": {"initial_state": -1.12, "screening": -0.05}, "alignment_and_images_included_in_r²SCAN_eV": -0.3, "reference_sites_in_r²SCAN": [{"share": 0.25, "neighbours": "2 Ga at 1.88 to 2.15 Å and 2 Zn at 1.97 to 1.98 Å", "Bader_charge_e": -1.3, "shift_from_the_mean_eV": 0.07}, {"share": 0.25, "neighbours": "2 Ga at 1.89 to 1.90 Å and 2 Zn at 1.99 to 2.34 Å", "Bader_charge_e": -1.3, "shift_from_the_mean_eV": 0.27}, {"is_this_atom's": true, "share": 0.25, "neighbours": "1 Zn at 1.98 Å and 3 In at 2.15 to 2.17 Å", "Bader_charge_e": -1.28, "shift_from_the_mean_eV": -0.24}, {"share": 0.25, "neighbours": "1 Ga at 1.94 Å and 3 In at 2.21 to 2.23 Å", "Bader_charge_e": -1.3, "shift_from_the_mean_eV": -0.1}]}], "structure_in_r²SCAN": {"shape": "One Ga lies on a 5-fold site of Zn, with 5 O at 1.88 to 2.03 Å. A 5-fold site of Zn is empty, 3.13 Å from the Ga.", "largest_force_eV_per_Å": 0.03, "triplet_above_the_closed_shell_at_this_structure_and_k_point_eV": 2.61, "nearest_and_most_shifted_atoms": {"columns": "atom, x, y and z (Å from the defect's middle), Bader charge (e), and initial-state shift (eV; Ga 2p, O 1s and Zn 2p) from its own site in the perfect crystal, or for one of the defect's own atoms from its reference", "rows": ["Ga1 0.822 0.473 -1.242 +1.94 -0.27", "O2 -0.805 -0.468 -1.243 -1.29 -0.40", "O3 2.478 -0.436 -1.169 -1.32 -0.17", "O4 0.864 2.363 -1.158 -1.32 -0.16", "O5 0.818 0.473 -3.233 -1.29 -0.14", "O6 1.027 0.589 0.772 -1.27 -0.52", "O7 -0.756 -0.435 3.279 -1.22 -1.12", "O8 -2.602 0.479 0.764 -1.27 -1.11", "O9 -0.872 -2.499 0.760 -1.27 -1.12", "Ga10 -2.492 0.452 -1.192 +1.94 -0.52", "Ga11 -0.847 -2.388 -1.194 +1.94 -0.51", "Ga12 0.852 2.368 1.268 +1.91 -0.20", "Ga13 2.478 -0.452 1.271 +1.91 -0.19", "Zn14 -2.435 2.329 1.239 +1.33 -0.42", "Zn15 0.806 -3.283 1.245 +1.32 -0.42", "Ga16 -2.472 -3.311 1.131 +1.92 -0.52", "O17 -2.497 -3.320 -1.060 -1.31 -0.54", "O18 -4.135 -0.496 -1.070 -1.31 -0.55"]}, "primitive_cell_Å": ["6.6346 0.0248 0.0275", "-1.6479 2.8543 0.0000", "1.6985 0.9806 8.6074"], "supercell_matrix": [[-2, -3, 1], [0, 3, -1], [-1, -3, -1]], "nearest_image_Å": 13.2}, "run_times": ["r²SCAN relaxation in VASP, with core levels and a triplet's single point (167 atoms): 1,281 s on 16 vCPUs (Intel Xeon).", "r²SCAN relaxation of the perfect cell in VASP, with core levels (168 atoms): 1,183 s on 16 vCPUs (AMD EPYC).", "r²SCAN single point in VASP, and its Bader charges in critic2, 2 runs (167 to 168 atoms): 760 to 855 s each on 16 vCPUs (AMD EPYC).", "r²SCAN single points without a core hole and with each, in VASP, from a semilocal warm-up, 3 runs (167 to 168 atoms): 829 to 5,315 s each on 16 vCPUs (AMD EPYC, Intel Xeon).", "HSE06 single point without a core hole, in VASP, from a semilocal warm-up, 2 runs (167 to 168 atoms): 3,380 to 3,777 s each on 16 vCPUs (AMD EPYC).", "HSE06 single point with a core hole, in VASP, from a semilocal warm-up, 8 runs (167 to 168 atoms): 2,378 to 3,893 s each on 16 vCPUs (AMD EPYC, Intel Xeon).", "PBEsol single points without a core hole and with each, in VASP, from a semilocal warm-up, 3 runs (167 to 168 atoms): 487 to 3,202 s each on 16 vCPUs (AMD EPYC).", "PBEsol single point without a core hole, in VASP, from a semilocal warm-up (168 atoms): 293 s on 16 vCPUs (AMD EPYC)."]}